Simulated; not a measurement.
{"formula": "La2Zr3Zn2", "space_group": "R3m", "property": "plasma frequency and Fermi velocity", "method": {"name": "r²SCAN", "program": "The DFT code and BoltzTraP2 26.3.1", "known_error": "In our tests on 28 metals, its plasma frequencies missed the measured ones by 13% in the median and were mostly too high, most of all in the magnets Fe and FeSn, at 1.7 and 2.6 times the measured."}, "notes": ["BoltzTraP2 interpolated the bands from 968 irreducible k-points. The sums over the Fermi surface are at 300 K, without spin–orbit coupling. The plasma frequency is Drude's, unscreened. All electrons are taken to have one mean free path λ, which isn't calculated. Correlations that make electrons heavier are left out."], "values": {"plasma_frequency_eV": 1.88, "rms_fermi_velocity_1e5_m_per_s": 2.37, "resistivity_times_mean_free_path_1e-16_ohm_m2": 36.0, "lowest_plasma_frequency_eV": 1.15, "highest_plasma_frequency_eV": 2.16, "resistivity_times_mean_free_path_along_best_axis_1e-16_ohm_m2": 27.8, "resistivity_times_mean_free_path_along_worst_axis_1e-16_ohm_m2": 86.8}, "structure": {"cell": {"a": 5.148, "c": 22.682}, "sites": [["La", "3a", 0, 0, 0], ["La", "3a", 0, 0, 0.4375], ["Zr", "3a", 0, 0, 0.181], ["Zr", "3a", 0, 0, 0.582], ["Zr", "3a", 0, 0, 0.8518], ["Zn", "3a", 0, 0, 0.2994], ["Zn", "3a", 0, 0, 0.7162]], "relaxed_in": "r²SCAN", "starting_structure": "a calculated one from the Open Quantum Materials Database"}, "ground_state": {"method": "r²SCAN", "program": "dft", "energy_above_hull_meV_per_atom": 98, "magnetic_order": "none"}, "notes_on_the_results": {"notes": ["The plasma frequency is 2.16 eV in the ab plane and 1.15 along c, with a root mean square of 1.88. On their own k-mesh, these sums have 0.60 states per eV and atom at the Fermi level.", "The resistivity times λ is 27.8 × 10⁻¹⁶ Ω m² in the ab plane and 86.8 along c, with a harmonic mean of 36.0."]}, "run_times": {"this_property": ["r²SCAN single point with band energies, 2 runs (7 atoms, 256 k-points): 25 s (bands at 58 k-points) and 33 s (bands at 132 k-points) on 4 vCPUs (AMD EPYC).", "r²SCAN single point with band energies, 5 runs (7 atoms, 256 k-points): from 10 s (bands at 320 k-points) to 16 s (bands at 968 k-points) on 16 vCPUs (AMD EPYC), summing to 60 s.", "BoltzTraP2, band interpolation and Boltzmann transport, 4 runs (7 atoms, 5 bands): from 3 s (58 irreducible k-points) to 7 s (968 irreducible k-points) on 4 vCPUs (AMD EPYC), summing to 16 s.", "Together these used 21 vCPU-minutes."]}}